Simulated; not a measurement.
{"formula": "CrSnO4", "space_group": "C2/m", "property": "relaxed structure and formation energy", "method": {"name": "r²SCAN+U (U = 1 eV on Cr)", "program": "dft", "known_error": "On oxides and halides with a U in our tests, it missed measured formation enthalpies by 0.03 eV per atom and volumes by 1% on average. Its competing phases and elements may have used any of our builds. Put on one zero, their energies agreed within 0.13 meV per atom in nine of ten, but about one magnetic run in fifty ended in another state."}, "notes": ["A learned potential took the relaxation's first steps, and DFT finished it. No distortion of lower symmetry was looked for, except any that an order of spins or orbitals brings, so the crystal may be unstable against one.", "The values with spin–orbit coupling rest on a further run, with no atom moved and the spins started along c. All the others leave it out.", "The hull is built from a list of measured and predicted phases of these elements, in the same method. Most of those were relaxed by a learned potential and then loosely by DFT, which in a few left the potential's cell as it was.", "The energies of the metals with a U, and of O₂, F₂ and Cl₂, each have a shift that is fitted to measured formation enthalpies.", "A label such as O1 counts that element's sites, in the structure's order.", "The formation energy is relative to Cr's fitted energy, grey Sn and O₂'s fitted energy.", "r²SCAN+U can choose the wrong magnetic order, or give one to a crystal that really has none.", "With a U, an order of the d orbitals can distort a crystal far more than it really does."], "caution": "Some of these results are doubtful; see the notes after them.", "values": {"formation_energy_eV_per_atom": -1.942, "energy_above_hull_meV_per_atom": 80, "band_gap_eV": 0.33, "gap_is_direct": false, "least_direct_gap_eV": 0.34, "density_g_per_cm3": 5.99, "volume_Å3_per_atom": 10.85, "magnetic_order": "ferromagnetic", "kind_of_order_is_decided_in_this_method": true, "net_moment_μB_per_formula_unit": 2.0, "formation_energy_with_spin_orbit_eV_per_atom": -1.938, "band_gap_with_spin_orbit_eV": 0.33, "dimensions_of_bonding": 3, "is_polar": false, "nearest_neighbours_Å": {"Cr–O": 1.89, "Sn–O": 2.03}, "neighbours": {"Cr": "6 O (2 at 1.89, 2 at 1.91 and 2 at 2.00 Å) [CrO₆ octahedron, angles 76 to 104°]", "Sn": "6 O (4 at 2.03 and 2 at 2.08 Å) [SnO₆ octahedron, angles 82 to 98°]", "O1": "1 Cr at 1.91 Å and 2 Sn at 2.03 Å", "O2": "2 Cr at 1.89 and 2.00 Å and 1 Sn at 2.08 Å"}, "shortest_distances_of_other_pairs_Å": {"Cr–Cr": 3.06, "Sn–Sn": 3.06, "Cr–Sn": 3.58}, "lowest_mixture_of_other_formulas": [{"formula": "CrO2", "space_group": "P4_2/mnm", "share_of_atoms": 0.5, "formation_energy_eV_per_atom": -2.077, "structure_is_from": "the Materials Project"}, {"formula": "SnO2", "space_group": "P4_2/mnm", "share_of_atoms": 0.5, "formation_energy_eV_per_atom": -1.968, "structure_is_from": "the Materials Project"}], "energy_above_that_mixture_meV_per_atom": 80}, "structure": {"cell": {"a": 6.552, "b": 6.492, "c": 3.063, "beta": 91.56}, "sites": [["Cr", "2a", 0, 0, 0], ["Sn", "2d", 0, 0.5, 0.5], ["O", "4g", 0, 0.2942, 0], ["O", "4i", 0.1825, 0, 0.4882]], "relaxed_in": "r²SCAN+U (U = 1 eV on Cr)", "before_relaxation": {"source": "a calculated one, made by putting other elements into a structure from the Materials Project or the Crystallography Open Database and relaxing it with the learned potential PET-OMat", "space_group": "Cmmm", "cell": {"a": 6.553, "b": 6.622, "c": 3.114}, "sites": [["Cr", "2a", 0, 0, 0], ["Sn", "2c", 0.5, 0, 0.5], ["O", "4g", 0.2934, 0, 0], ["O", "4j", 0, 0.1832, 0.5]]}}, "notes_on_the_results": {"notes": ["The crystal's relaxation began in space group Cmmm with 6 atoms in the primitive cell, and didn't keep that symmetry.", "Through its 6 O, Cr shares edges with 2 Cr, and corners with 8 Sn. Through its 6 O, Sn shares edges with 2 Sn, and corners with 8 Cr.", "Another structure of this formula, one from Alexandria in space group P2_1/c, lies 11 meV per atom below the crystal. That structure has a formation energy of −1.953 eV per atom and 10.8 Å³ per atom, and is listed with 12 atoms in its primitive cell. On its own mesh of k-points, that structure's gap is 0.4 eV in r²SCAN+U (a full calculation may find another magnetic order, and a gap that differs by about 1 eV).", "Occupations of the d shells' natural orbitals, out of 1 for each spin, with U = 1 eV on Cr: Cr, majority 0.98, 0.96, 0.44, 0.42, 0.36 and minority 0.32, 0.29, 0.19, 0.13, 0.09.", "The electrons with a U may settle in several states, and this is the lowest that a search found in this cell. The orbitals with a U have less symmetry than the starting structure, and the atoms were free to follow.", "The band gap is indirect, from a point near k = (0.5, 0, −0.31) to a point near k = (0.52, 0, −0.28). At their nearest, the two edges' k-points lie 0.06 Å⁻¹ apart. Both edges of the gap belong to the majority spin. The least direct gap within one spin lies at a point near k = (0.51, 0, −0.3). Here k is in the reciprocal axes of the conventional cell.", "Spin–orbit coupling changes the gap by at most a third, and on average narrows the direct gaps by under a third of the least one, so the bands are taken not to be inverted by it.", "In our tests on oxides of tetravalent or pentavalent Cr, so narrow a gap in r²SCAN with a U was typically a quarter of HSE06's. So it may be several times too narrow, though the only one that we could set against measurement was too wide."]}, "run_times": {"relaxation_and_ground_state": ["r²SCAN+U single point, 26 runs: from 8 s (6 atoms, 128 k-points, spin-polarised) to 24 s (6 atoms, 576 k-points, spin-polarised) on 4 vCPUs (AMD EPYC), summing to 5.5 min.", "r²SCAN+U single point, 9 runs (spin-polarised, light settings): from 7 s (12 atoms, 192 k-points) to 15 s (24 atoms, 80 k-points) on 16 vCPUs (AMD EPYC), summing to 94 s.", "r²SCAN+U search for the lowest filling of the orbitals, 3 runs (6 atoms, spin-polarised, light settings): from 4 s (45 k-points) to 20 s (54 k-points) on 4 vCPUs (AMD EPYC), summing to 31 s.", "r²SCAN+U relaxation (6 atoms, 300 k-points, spin-polarised, 8 steps): 31 s on 4 vCPUs (AMD EPYC).", "r²SCAN+U relaxation, 5 runs (spin-polarised): from 7 s (6 atoms, 300 k-points, 2 steps) to 34 s (24 atoms, 144 k-points, 6 steps) on 16 vCPUs (AMD EPYC), summing to 89 s.", "r²SCAN+U single point with band energies (6 atoms, 576 k-points, bands at 478 k-points, spin-polarised): 14 s on 16 vCPUs (AMD EPYC).", "r²SCAN+U single point with band energies, 3 runs (6 atoms, spin-polarised): from 12 s (180 k-points, bands at 19 k-points) to 28 s (576 k-points, bands at 26 k-points) on 4 vCPUs (AMD EPYC), summing to 67 s.", "r²SCAN+U+SOC single point with band energies (6 atoms, 180 k-points, bands at 19 k-points): 54 s on 4 vCPUs (AMD EPYC).", "r²SCAN+U+SOC single point with band energies (6 atoms, 180 k-points, with a search for the band edges over many further k-points): 38 s on 16 vCPUs (AMD EPYC).", "Together these used 97 vCPU-minutes."]}}